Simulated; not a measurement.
{"formula": "Pb2TiO4", "space_group": "Pnma", "property": "infrared spectrum", "method": {"name": "r²SCAN, from the harmonic vibrations at Γ and the Born charges", "program": "dft", "known_error": "In our tests of r²SCAN on 200 measured infrared and Raman lines of 41 crystals, half of the frequencies were within 1.6% and nine in ten within 7%, soft ones worst, but no intensity was compared with a measurement."}, "notes": ["By symmetry, the optical modes are 11Ag + 7B1g + 11B2g + 7B3g, seen in Raman spectra alone; 13B1u + 9B2u + 13B3u, seen in infrared spectra alone; and 10Au, seen in neither.", "Only a few kinds of bond are examined in naming a mode's motion, so it may also stretch others.", "The lines are at their harmonic, transverse frequencies, and a negative one is imaginary. Stability away from Γ wasn't calculated. Intensities are areas, averaged over directions and for a mole of the formula as it's written. A relative one has the largest as 100, and is null where symmetry forbids the line. Brackets give the direction of the field that is absorbed. Only the main shares of the kinetic energy are given.", "The values leave out spin–orbit coupling.", "The remaining notes are on the crystal's structure and ground state.", "The gap in r²SCAN is typically 20 to 30% too narrow, by our tests.", "With spin–orbit coupling a gap in r²SCAN is usually too narrow, so it needn't be nearer the real one than the gap without."], "caution": "Some of these results are doubtful; see the notes after them.", "values": {"infrared_active_lines": 35, "strongest_line_cm-1": null, "as_calculated_for_the_unstable_structure": {"strongest_line_cm-1": 625, "its_intensity_km_per_mol": 1792, "total_intensity_km_per_mol": 6292, "highest_polar_longitudinal_frequency_cm-1": 757, "lines": [{"frequency_cm-1": -95, "symmetry": "B2u (∥ b)", "relative_intensity": 8, "raman_active": false, "kinetic_energy": "O 76%, Pb 20%", "motion": "turns TiO₄ groups"}, {"frequency_cm-1": -77, "symmetry": "B3g", "relative_intensity": null, "raman_active": true, "kinetic_energy": "O 65%, Pb 25%", "motion": "stretches Pb–O"}, {"frequency_cm-1": -76, "symmetry": "B1u (∥ c)", "relative_intensity": 0, "raman_active": false, "kinetic_energy": "O 86%", "motion": "turns TiO₄ groups"}, {"frequency_cm-1": -71, "symmetry": "Au", "relative_intensity": null, "raman_active": false, "kinetic_energy": "O 76%, Pb 18%", "motion": "turns TiO₄ groups"}, {"frequency_cm-1": -31, "symmetry": "B2u (∥ b)", "relative_intensity": 11, "raman_active": false, "kinetic_energy": "O 55%, Pb 34%"}, {"frequency_cm-1": 7, "symmetry": "Au", "relative_intensity": null, "raman_active": false, "kinetic_energy": "Pb 96%"}, {"frequency_cm-1": 36, "symmetry": "Au", "relative_intensity": null, "raman_active": false, "kinetic_energy": "Pb 82%"}, {"frequency_cm-1": 37, "symmetry": "B3u (∥ a)", "relative_intensity": 1, "raman_active": false, "kinetic_energy": "Pb 87%"}, {"frequency_cm-1": 45, "symmetry": "Au", "relative_intensity": null, "raman_active": false, "kinetic_energy": "Pb 88%"}, {"frequency_cm-1": 46, "symmetry": "B2u (∥ b)", "relative_intensity": 0, "raman_active": false, "kinetic_energy": "Pb 96%"}, {"frequency_cm-1": 53, "symmetry": "B3g", "relative_intensity": null, "raman_active": true, "kinetic_energy": "Pb 74%, O 19%"}, {"frequency_cm-1": 53, "symmetry": "Ag", "relative_intensity": null, "raman_active": true, "kinetic_energy": "Pb 92%"}, {"frequency_cm-1": 56, "symmetry": "B1g", "relative_intensity": null, "raman_active": true, "kinetic_energy": "Pb 97%"}, {"frequency_cm-1": 57, "symmetry": "B1u (∥ c)", "relative_intensity": 0, "raman_active": false, "kinetic_energy": "Pb 95%"}, {"frequency_cm-1": 59, "symmetry": "B2u (∥ b)", "relative_intensity": 3, "raman_active": false, "kinetic_energy": "Pb 91%"}, {"frequency_cm-1": 62, "symmetry": "B3u (∥ a)", "relative_intensity": 0, "raman_active": false, "kinetic_energy": "Pb 80%"}, {"frequency_cm-1": 65, "symmetry": "B2g", "relative_intensity": null, "raman_active": true, "kinetic_energy": "Pb 96%"}, {"frequency_cm-1": 66, "symmetry": "B1u (∥ c)", "relative_intensity": 0, "raman_active": false, "kinetic_energy": "Pb 97%"}, {"frequency_cm-1": 70, "symmetry": "Ag", "relative_intensity": null, "raman_active": true, "kinetic_energy": "Pb 97%"}, {"frequency_cm-1": 75, "symmetry": "B3u (∥ a)", "relative_intensity": 5, "raman_active": false, "kinetic_energy": "Pb 68%, O 18%"}, {"frequency_cm-1": 78, "symmetry": "B2u (∥ b)", "relative_intensity": 0, "raman_active": false, "kinetic_energy": "Pb 64%, O 36%"}, {"frequency_cm-1": 79, "symmetry": "B1u (∥ c)", "relative_intensity": 0, "raman_active": false, "kinetic_energy": "Pb 89%"}, {"frequency_cm-1": 82, "symmetry": "Au", "relative_intensity": null, "raman_active": false, "kinetic_energy": "Pb 90%"}, {"frequency_cm-1": 98, "symmetry": "B2g", "relative_intensity": null, "raman_active": true, "kinetic_energy": "Pb 91%"}, {"frequency_cm-1": 102, "symmetry": "B3u (∥ a)", "relative_intensity": 13, "raman_active": false, "kinetic_energy": "Pb 71%, O 23%"}, {"frequency_cm-1": 114, "symmetry": "Au", "relative_intensity": null, "raman_active": false, "kinetic_energy": "O 64%, Ti 19%, Pb 18%", "motion": "stretches Pb–O"}, {"frequency_cm-1": 117, "symmetry": "B1u (∥ c)", "relative_intensity": 2, "raman_active": false, "kinetic_energy": "Pb 72%, O 15%"}, {"frequency_cm-1": 117, "symmetry": "B2u (∥ b)", "relative_intensity": 16, "raman_active": false, "kinetic_energy": "O 73%", "motion": "stretches Pb–O"}, {"frequency_cm-1": 117, "symmetry": "Ag", "relative_intensity": null, "raman_active": true, "kinetic_energy": "O 55%, Ti 39%", "motion": "shifts TiO₄ groups"}, {"frequency_cm-1": 119, "symmetry": "B3u (∥ a)", "relative_intensity": 10, "raman_active": false, "kinetic_energy": "Pb 78%"}, {"frequency_cm-1": 150, "symmetry": "B1u (∥ c)", "relative_intensity": 36, "raman_active": false, "kinetic_energy": "O 50%, Pb 32%, Ti 18%", "motion": "shifts TiO₄ groups"}, {"frequency_cm-1": 155, "symmetry": "B2g", "relative_intensity": null, "raman_active": true, "kinetic_energy": "O 60%, Ti 36%", "motion": "shifts TiO₄ groups"}, {"frequency_cm-1": 155, "symmetry": "B1g", "relative_intensity": null, "raman_active": true, "kinetic_energy": "Ti 56%, O 44%", "motion": "shifts TiO₄ groups"}, {"frequency_cm-1": 159, "symmetry": "B3u (∥ a)", "relative_intensity": 0, "raman_active": false, "kinetic_energy": "O 68%, Pb 20%", "motion": "stretches Pb–O"}, {"frequency_cm-1": 166, "symmetry": "Ag", "relative_intensity": null, "raman_active": true, "kinetic_energy": "O 61%, Ti 36%", "motion": "shifts TiO₄ groups"}, {"frequency_cm-1": 168, "symmetry": "Au", "relative_intensity": null, "raman_active": false, "kinetic_energy": "O 83%", "motion": "turns TiO₄ groups"}, {"frequency_cm-1": 177, "symmetry": "B2g", "relative_intensity": null, "raman_active": true, "kinetic_energy": "O 55%, Ti 43%", "motion": "shifts TiO₄ groups"}, {"frequency_cm-1": 183, "symmetry": "B3g", "relative_intensity": null, "raman_active": true, "kinetic_energy": "O 73%, Ti 27%", "motion": "turns TiO₄ groups"}, {"frequency_cm-1": 184, "symmetry": "B1u (∥ c)", "relative_intensity": 1, "raman_active": false, "kinetic_energy": "O 42%, Ti 38%, Pb 20%", "motion": "shifts TiO₄ groups"}, {"frequency_cm-1": 190, "symmetry": "B1g", "relative_intensity": null, "raman_active": true, "kinetic_energy": "O 98%", "motion": "turns TiO₄ groups"}, {"frequency_cm-1": 194, "symmetry": "B3u (∥ a)", "relative_intensity": 2, "raman_active": false, "kinetic_energy": "O 73%", "motion": "stretches Pb–O"}, {"frequency_cm-1": 221, "symmetry": "B2g", "relative_intensity": null, "raman_active": true, "kinetic_energy": "O 76%, Ti 19%", "motion": "turns TiO₄ groups"}, {"frequency_cm-1": 226, "symmetry": "B3g", "relative_intensity": null, "raman_active": true, "kinetic_energy": "O 85%", "motion": "turns TiO₄ groups"}, {"frequency_cm-1": 229, "symmetry": "B2u (∥ b)", "relative_intensity": 1, "raman_active": false, "kinetic_energy": "O 95%", "motion": "bends TiO₄ groups"}, {"frequency_cm-1": 232, "symmetry": "Ag", "relative_intensity": null, "raman_active": true, "kinetic_energy": "O 97%", "motion": "turns TiO₄ groups"}, {"frequency_cm-1": 238, "symmetry": "B1g", "relative_intensity": null, "raman_active": true, "kinetic_energy": "O 98%", "motion": "turns TiO₄ groups"}, {"frequency_cm-1": 240, "symmetry": "Au", "relative_intensity": null, "raman_active": false, "kinetic_energy": "O 99%", "motion": "bends TiO₄ groups"}, {"frequency_cm-1": 260, "symmetry": "B3u (∥ a)", "relative_intensity": 4, "raman_active": false, "kinetic_energy": "O 87%", "motion": "bends TiO₄ groups"}, {"frequency_cm-1": 264, "symmetry": "B1u (∥ c)", "relative_intensity": 0, "raman_active": false, "kinetic_energy": "O 95%", "motion": "bends TiO₄ groups"}, {"frequency_cm-1": 281, "symmetry": "Au", "relative_intensity": null, "raman_active": false, "kinetic_energy": "O 83%, Ti 16%", "motion": "bends TiO₄ groups"}, {"frequency_cm-1": 284, "symmetry": "B1u (∥ c)", "relative_intensity": 0, "raman_active": false, "kinetic_energy": "O 81%, Ti 18%", "motion": "bends TiO₄ groups"}, {"frequency_cm-1": 286, "symmetry": "B1g", "relative_intensity": null, "raman_active": true, "kinetic_energy": "O 100%", "motion": "bends TiO₄ groups"}, {"frequency_cm-1": 288, "symmetry": "Ag", "relative_intensity": null, "raman_active": true, "kinetic_energy": "O 89%", "motion": "bends TiO₄ groups"}, {"frequency_cm-1": 290, "symmetry": "B3g", "relative_intensity": null, "raman_active": true, "kinetic_energy": "O 99%", "motion": "bends TiO₄ groups"}, {"frequency_cm-1": 291, "symmetry": "B2u (∥ b)", "relative_intensity": 7, "raman_active": false, "kinetic_energy": "O 76%, Ti 23%", "motion": "bends TiO₄ groups"}, {"frequency_cm-1": 305, "symmetry": "B2g", "relative_intensity": null, "raman_active": true, "kinetic_energy": "O 97%", "motion": "bends TiO₄ groups"}, {"frequency_cm-1": 316, "symmetry": "Ag", "relative_intensity": null, "raman_active": true, "kinetic_energy": "O 81%, Ti 18%", "motion": "bends TiO₄ groups"}, {"frequency_cm-1": 323, "symmetry": "B3u (∥ a)", "relative_intensity": 0, "raman_active": false, "kinetic_energy": "O 84%, Ti 16%", "motion": "bends TiO₄ groups"}, {"frequency_cm-1": 347, "symmetry": "B1u (∥ c)", "relative_intensity": 5, "raman_active": false, "kinetic_energy": "O 82%, Ti 18%", "motion": "bends TiO₄ groups"}, {"frequency_cm-1": 370, "symmetry": "B1g", "relative_intensity": null, "raman_active": true, "kinetic_energy": "O 97%", "motion": "bends TiO₄ groups"}, {"frequency_cm-1": 373, "symmetry": "B2g", "relative_intensity": null, "raman_active": true, "kinetic_energy": "O 95%", "motion": "bends TiO₄ groups"}, {"frequency_cm-1": 374, "symmetry": "B3u (∥ a)", "relative_intensity": 4, "raman_active": false, "kinetic_energy": "O 86%", "motion": "bends TiO₄ groups"}, {"frequency_cm-1": 379, "symmetry": "B3g", "relative_intensity": null, "raman_active": true, "kinetic_energy": "O 96%", "motion": "bends TiO₄ groups"}, {"frequency_cm-1": 396, "symmetry": "Ag", "relative_intensity": null, "raman_active": true, "kinetic_energy": "O 89%", "motion": "bends TiO₄ groups"}, {"frequency_cm-1": 424, "symmetry": "B2g", "relative_intensity": null, "raman_active": true, "kinetic_energy": "O 85%", "motion": "bends TiO₄ groups"}, {"frequency_cm-1": 604, "symmetry": "B3u (∥ a)", "relative_intensity": 22, "raman_active": false, "kinetic_energy": "O 56%, Ti 44%", "motion": "stretches Ti–O antisymmetrically"}, {"frequency_cm-1": 620, "symmetry": "Ag", "relative_intensity": null, "raman_active": true, "kinetic_energy": "O 61%, Ti 39%", "motion": "stretches Ti–O antisymmetrically"}, {"frequency_cm-1": 625, "symmetry": "B1u (∥ c)", "relative_intensity": 100, "raman_active": false, "kinetic_energy": "O 55%, Ti 45%", "motion": "stretches Ti–O antisymmetrically"}, {"frequency_cm-1": 631, "symmetry": "B3u (∥ a)", "relative_intensity": 33, "raman_active": false, "kinetic_energy": "O 61%, Ti 39%", "motion": "stretches Ti–O antisymmetrically"}, {"frequency_cm-1": 636, "symmetry": "B2g", "relative_intensity": null, "raman_active": true, "kinetic_energy": "O 63%, Ti 37%", "motion": "stretches Ti–O antisymmetrically"}, {"frequency_cm-1": 637, "symmetry": "Au", "relative_intensity": null, "raman_active": false, "kinetic_energy": "O 61%, Ti 38%", "motion": "stretches Ti–O antisymmetrically"}, {"frequency_cm-1": 644, "symmetry": "B2u (∥ b)", "relative_intensity": 59, "raman_active": false, "kinetic_energy": "O 64%, Ti 36%", "motion": "stretches Ti–O antisymmetrically"}, {"frequency_cm-1": 656, "symmetry": "B1g", "relative_intensity": null, "raman_active": true, "kinetic_energy": "O 61%, Ti 38%", "motion": "stretches Ti–O antisymmetrically"}, {"frequency_cm-1": 661, "symmetry": "B3g", "relative_intensity": null, "raman_active": true, "kinetic_energy": "O 64%, Ti 36%", "motion": "stretches Ti–O antisymmetrically"}, {"frequency_cm-1": 670, "symmetry": "Ag", "relative_intensity": null, "raman_active": true, "kinetic_energy": "O 63%, Ti 37%", "motion": "stretches Ti–O antisymmetrically"}, {"frequency_cm-1": 672, "symmetry": "B2g", "relative_intensity": null, "raman_active": true, "kinetic_energy": "O 64%, Ti 36%", "motion": "stretches Ti–O antisymmetrically"}, {"frequency_cm-1": 687, "symmetry": "B1u (∥ c)", "relative_intensity": 4, "raman_active": false, "kinetic_energy": "O 70%, Ti 30%", "motion": "stretches Ti–O antisymmetrically"}, {"frequency_cm-1": 724, "symmetry": "B3u (∥ a)", "relative_intensity": 0, "raman_active": false, "kinetic_energy": "O 98%", "motion": "stretches Ti–O symmetrically"}, {"frequency_cm-1": 724, "symmetry": "B1u (∥ c)", "relative_intensity": 1, "raman_active": false, "kinetic_energy": "O 96%", "motion": "stretches Ti–O symmetrically"}, {"frequency_cm-1": 729, "symmetry": "Ag", "relative_intensity": null, "raman_active": true, "kinetic_energy": "O 98%", "motion": "stretches Ti–O symmetrically"}, {"frequency_cm-1": 734, "symmetry": "B2g", "relative_intensity": null, "raman_active": true, "kinetic_energy": "O 97%", "motion": "stretches Ti–O symmetrically"}]}}, "structure": {"cell": {"a": 11.866, "b": 7.437, "c": 5.643}, "sites": [["Pb", "4a", 0, 0, 0], ["Pb", "4c", 0.2194, 0.25, 0.4924], ["Ti", "4c", 0.4015, 0.25, 0.9314], ["O", "4c", 0.0416, 0.25, 0.708], ["O", "4c", 0.4111, 0.25, 0.2548], ["O", "8d", 0.1672, 0.5589, 0.2909]], "relaxed_in": "r²SCAN", "starting_structure": "a calculated one from the Alexandria database"}, "ground_state": {"method": "r²SCAN", "program": "dft", "energy_above_hull_meV_per_atom": 104, "magnetic_order": "none"}, "notes_on_the_results": {"notes": ["No line or strength counts as a value, since the structure is unstable.", "The Born charges, as means over directions and each element's atoms, are 3.39 for Pb, 3.35 for Ti and −2.53 for O. A line's dipole needn't follow from the mean Born charges, since their principal values run from 1.87 to 4.74 for Pb, from 2.74 to 4.53 for Ti and from −4.56 to −1.78 for O.", "An imaginary frequency means that in r²SCAN the crystal would distort along that vibration. Moving the atoms along the vibration at 95i cm⁻¹ would lower the space group to Pna2_1.", "The remaining notes are on the crystal's structure and ground state.", "Another structure of this formula, one built by analogy in space group P4_2/mbc, lies 84 meV per atom below the crystal."]}, "run_times": {"this_property": ["r²SCAN DFPT Γ-point phonons, permittivity and Born charges with their ground state (28 atoms, 16 k-points, further k-points of its own for the field's response): 2.4 min on 16 vCPUs (AMD EPYC)."]}}